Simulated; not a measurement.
{"formula": "K6Au2I3Cl", "space_group": "C2/m", "property": "relaxed structure and formation energy", "method": {"name": "r²SCAN+rVV10", "program": "our DFT code"}, "notes": ["A learned potential took the relaxation's first steps, and DFT finished it. No distortion of lower symmetry was looked for, except any that an order of spins or orbitals brings, so the crystal may be unstable against one.", "The values with spin–orbit coupling rest on a further run, with no atom moved. All the others leave it out. In our tests on six compounds, our DFT code and VASP differed by 0.01 eV per atom on average in the coupling's effect on the formation energy.", "The hull is built from a list of measured and predicted phases of these elements, in the same method. Most of those were relaxed by a learned potential and then loosely by DFT, which in a few left the potential's cell as it was.", "In our tests the cohesive energies of 22 transition metals missed by 0.4 eV per atom on average, and a compound carries its elements' errors in proportion.", "A label such as K1 counts that element's sites, in the structure's order.", "The formation energy is relative to bcc K, fcc Au, solid I₂ and Cl₂ molecules.", "Our list of phases has no other structure of this formula, so none was compared.", "In our tests on compounds of Rh, Ir, Pd, Pt or Au with oxygen or a halogen, the gap in r²SCAN+rVV10 was typically 30 to 50% narrower than HSE06's, which may itself be too wide.", "With spin–orbit coupling a gap in r²SCAN+rVV10 is usually too narrow, so it needn't be nearer the real one than the gap without."], "values": {"formation_energy_eV_per_atom": -1.26, "energy_above_hull_meV_per_atom": 58, "cohesive_energy_eV_per_atom": 2.83, "band_gap_eV": 3.42, "gap_is_direct": false, "least_direct_gap_eV": 3.63, "density_g_per_cm3": 3.78, "volume_Å3_per_atom": 38.22, "magnetic_order": "none", "formation_energy_with_spin_orbit_eV_per_atom": -1.229, "band_gap_with_spin_orbit_eV": 3.26, "least_direct_gap_with_spin_orbit_eV": 3.49, "dimensions_of_bonding": 3, "is_polar": false, "nearest_neighbours_Å": {"K–Cl": 3.2, "K–Au": 3.32, "K–I": 3.43}, "neighbours": {"K1": "1 Cl at 3.21 Å, 2 Au at 3.32 Å and 3 I (2 at 3.46 and 1 at 3.53 Å) [KClI₃, with angles of 87, 90, 92 and 178°]", "K2": "1 Cl at 3.20 Å, 2 Au at 3.32 Å and 3 I (2 at 3.43 and 1 at 3.50 Å) [KClI₃, with angles of 86, 89, 92 and 177°]", "Au": "6 K at 3.32 Å [octahedron, angles 83 to 94°]", "I1": "6 K (4 at 3.43 and 2 at 3.53 Å) [IK₆ octahedron, angles 84 to 96°]", "I2": "6 K (2 at 3.43, 2 at 3.46 and 2 at 3.50 Å) [IK₆ octahedron, angles 84 to 94°]", "Cl": "6 K (4 at 3.20 and 2 at 3.21 Å) [ClK₆ octahedron]"}, "lowest_mixture_of_other_formulas": [{"formula": "KI", "space_group": "Fm-3m", "share_of_atoms": 0.5, "formation_energy_eV_per_atom": -1.693, "structure_is_from": "the Materials Project"}, {"formula": "K3Au2", "space_group": "C2/c", "share_of_atoms": 0.167, "formation_energy_eV_per_atom": -0.233, "structure_is_from": "our own calculations"}, {"formula": "K2Au3", "space_group": "Immm", "share_of_atoms": 0.167, "formation_energy_eV_per_atom": -0.31, "structure_is_from": "the Materials Project"}, {"formula": "KCl", "space_group": "Fm-3m", "share_of_atoms": 0.167, "formation_energy_eV_per_atom": -2.288, "structure_is_from": "the Materials Project"}], "energy_above_that_mixture_meV_per_atom": 58}, "structure": {"cell": {"a": 8.278, "b": 14.324, "c": 8.212, "beta": 109.61}, "sites": [["K", "4i", 0.2558, 0, 0.2325], ["K", "8j", 0.237, 0.339, 0.2284], ["Au", "4g", 0, 0.1657, 0], ["I", "2c", 0, 0, 0.5], ["I", "4h", 0, 0.3289, 0.5], ["Cl", "2b", 0, 0.5, 0]], "relaxed_in": "r²SCAN+rVV10", "before_relaxation": {"source": "a calculated one from the Alexandria database", "space_group": "C2/m", "cell": {"a": 8.487, "b": 14.693, "c": 8.481, "beta": 109.5}, "sites": [["K", "4i", 0.2584, 0, 0.2351], ["K", "8j", 0.2379, 0.3398, 0.2331], ["Au", "4g", 0, 0.1661, 0], ["I", "2c", 0, 0, 0.5], ["I", "4h", 0, 0.3298, 0.5], ["Cl", "2b", 0, 0.5, 0]]}}, "notes_on_the_results": {"notes": ["No moments survive from a start with parallel spins.", "The band gap is indirect, from a point near k = (0.11, 0, 0.19) to a point near k = (0.62, 0, −0.04). The least direct gap lies at a point near k = (0.57, 0.02, −0.02). Here k is in the reciprocal axes of the conventional cell."], "on_the_method": {"known_error": "On compounds with a large volume per atom in our tests, it missed measured formation enthalpies by 0.06 eV per atom and volumes by 1.7% on average. Its competing phases and elements may have used any of our builds. Put on one zero, their energies agreed within 0.13 meV per atom in nine of ten, but about one magnetic run in fifty ended in another state."}}, "run_times": {"relaxation_and_ground_state": ["The learned potential PET-MAD, first guess at the structure, which DFT may not use (12 atoms): 12 s on 4 vCPUs (AMD EPYC).", "Our DFT code, r²SCAN+rVV10 single point, 2 runs (12 atoms): 11 s (18 k-points) and 39 s (3×3×3 k-mesh, spin-polarised) on 4 vCPUs (Intel Xeon).", "Our DFT code, r²SCAN+rVV10 relaxation, 2 runs (12 atoms): 4 s (3×3×3 k-mesh, 5 steps) and 14 s (100 k-points, 2 steps) on 16 vCPUs.", "Our DFT code, r²SCAN+rVV10 single point with band energies, 3 runs (12 atoms, 3×3×3 k-mesh): from 10 s (bands at 30 k-points) to 22 s (bands at 76 k-points) on 16 vCPUs (Intel Xeon), summing to 43 s.", "Our DFT code, r²SCAN+rVV10+SOC single point with band energies, 2 runs (12 atoms, 18 k-points): 10 s (bands at 14 k-points) and 17 s (with a search for the band edges over many further k-points) on 16 vCPUs.", "Together these used 28 vCPU-minutes."]}}